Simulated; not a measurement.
{"formula": "AlO(OH)", "space_group": "Pnma", "property": "band gap under pressure", "method": {"name": "r²SCAN, from cells of slightly less and more volume with the shape and atoms relaxed, at 0 K", "program": "dft", "known_error": "In our tests of r²SCAN on nine mostly stiff crystals without moments, the gap's dE/d ln V was on average 1.0 eV from the measured one and its dE/dP 7 meV per GPa, though a soft crystal's error per GPa can be many times that."}, "notes": ["The remaining notes are on the crystal's structure and ground state.", "The gap in r²SCAN is typically 20 to 30% too narrow, by our tests."], "values": {"gap_slope_with_pressure_meV_per_GPa": 85.3, "gap_slope_with_log_volume_eV": -12.9, "least_direct_gap_slope_with_log_volume_eV": -12.9, "hydrostatic_bulk_modulus_GPa": 151}, "measured": ["The measured bulk modulus is 145.3 GPa, by ultrasonic interferometry (quoted by Huang et al., Frontiers in Earth Science, 2021).", "Crystals usually soften as they warm, so a modulus that is measured at room temperature tends to lie below the true one at 0 K.", "Measured: bulk modulus 145.3 GPa (ultrasonics by Haussühl)."], "structure": {"cell": {"a": 9.417, "b": 2.843, "c": 4.398}, "sites": [["Al", "4c", 0.1443, 0.25, 0.0466], ["O", "4c", 0.3014, 0.25, 0.7901], ["O", "4c", 0.4462, 0.25, 0.3035], ["H", "4c", 0.4114, 0.25, 0.0899]], "relaxed_in": "r²SCAN", "starting_structure": "a measured one from the Crystallography Open Database"}, "ground_state": {"method": "r²SCAN", "program": "dft", "energy_above_hull_meV_per_atom": 0, "band_gap_eV": 6.58, "magnetic_order": "none"}, "notes_on_the_results": {"notes": ["With 2% less and more volume (steps of 0.02 in ln V), and the shape and atoms relaxed, the pressure changes by +3.20 and −2.85 GPa, which is a bulk modulus of 151 GPa. Each 1% of volume changes a by 0.27%, b by 0.26% and c by 0.47%.", "The r²SCAN gap changes by +261 meV when squeezed and by −256 meV when stretched, so dE/d ln V is −12.91 eV and dE/dP is 85.3 meV per GPa.", "The gap stays direct, so the least direct gap has nearly the same slope."]}, "run_times": {"this_property": ["r²SCAN relaxation in a fixed cell, 6 runs (16 atoms, 324 k-points): from 5 s (2 steps) to 15 s (6 steps) on 16 vCPUs, summing to 61 s.", "r²SCAN single point with band energies, 3 runs (16 atoms, 80 k-points, bands at 56 k-points): 9 s each on 4 vCPUs (AMD EPYC), summing to 27 s.", "Together these used 18 vCPU-minutes."]}}